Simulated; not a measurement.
{"formula": "Cs2TlScBr6", "space_group": "R-3", "property": "Bader charges", "method": {"name": "r²SCAN+rVV10, with Bader's analysis of the density", "program": "our DFT code", "known_error": "In our tests on over 100 crystals, our DFT code's and VASP's mean charges of an element differed by 0.01 e in the median, and by about 0.3 e at most, in perchlorates, where our DFT code's match a calculation with all the electrons."}, "notes": ["A Bader charge is not an oxidation state: in a salt it's usually smaller, and in an alloy it also counts how the atoms share the space.", "Our own script averages the atoms' charges, and gives any maximum of the density on a bond between two like atoms of a non-metal or metalloid to those atoms.", "The values leave out spin–orbit coupling.", "The remaining notes are on the crystal's structure and ground state.", "The gap of a halide in r²SCAN+rVV10 is typically 25 to 35% too narrow, by our tests.", "With spin–orbit coupling a gap in r²SCAN+rVV10 is usually too narrow, so it needn't be nearer the real one than the gap without."], "values": {"mean_charges_e": {"Cs": 0.87, "Tl": 0.68, "Sc": 1.92, "Br": -0.73}, "mean_basin_volumes_Å3": {"Cs": 41.7, "Tl": 30.5, "Sc": 10.3, "Br": 41.1}}, "structure": {"cell": {"a": 8.298, "c": 18.713}, "sites": [["Cs", "6c", 0, 0, 0.2479], ["Tl", "3a", 0, 0, 0], ["Sc", "3b", 0, 0, 0.5], ["Br", "18f", 0.04, 0.4585, 0.2476]], "relaxed_in": "r²SCAN+rVV10", "starting_structure": "a calculated one from the Open Quantum Materials Database"}, "ground_state": {"method": "r²SCAN+rVV10", "program": "our DFT code", "energy_above_hull_meV_per_atom": 25, "magnetic_order": "none"}, "run_times": {"this_property": ["Our DFT code, r²SCAN+rVV10 single point with Bader charges (10 atoms, 5×5×5 k-mesh): 24 s on 4 vCPUs (Intel Xeon)."]}}